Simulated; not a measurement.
{"formula": "Cs6Fe2O5", "space_group": "C2/m", "property": "magnetic ordering temperature, exchange couplings and magnons", "method": {"name": "r²SCAN linear response, with a classical Monte Carlo", "program": "The DFT code and UppASD 6.0.2", "known_error": "On insulators it came within a fifth of the measured ordering temperature for 10 of 16 in our first test, but within a quarter for only 3 of 11 in a second, where it gave 0.5 to 5 times the measured one."}, "notes": ["The spins are turned slightly, with all the electrons free to relax, and the energy is mapped on E = −Σ J e·e over pairs of unit vectors, so a positive J favours parallel spins.", "The response is on a k-mesh of 32 points, with 272 empty bands and a smearing of 0.05 eV.", "The response leaves out the U with which the crystal was relaxed.", "The Curie–Weiss temperature is much rougher than an ordering temperature, and can have the wrong sign where couplings compete.", "A coupling's neighbours are the number of such pairs that an atom of its first site has, on average.", "With the same couplings, quantum spins S would have mean-field and Curie–Weiss temperatures (S + 1)/S times as large as these classical ones.", "For Cr, Mn, Fe and Ni, r²SCAN's couplings are about 1.1 to 1.7 times too strong (judging by Alaei et al., arXiv:2504.15764). Classical spins order too low, which partly hides that in the temperature.", "An element's sites are numbered as they come in the structure.", "The remaining notes are on the crystal's structure and ground state.", "In our tests on oxides, the gap in r²SCAN with a U missed measured ones by 0.5 eV on average, and was about as often too wide as too narrow.", "r²SCAN+U+rVV10 can choose the wrong magnetic order, or give one to a crystal that really has none."], "caution": "The crystal's structure or ground state is in some doubt; see the notes after the results.", "values": {"neel_temperature_K": null, "mean_field_temperature_K": null, "curie_weiss_temperature_K": -375, "model_keeps_the_order": true, "magnon_bandwidth_meV": null, "mean_spins_with_what_they_induce_μB": {"Fe": 3.88}, "chief_couplings": [{"pair": "Fe–Fe", "distance_Å": 3.8, "neighbours": 1, "spins": "opposed", "J_meV": -94.0}, {"pair": "Fe–Fe", "distance_Å": 5.57, "neighbours": 1, "spins": "opposed", "J_meV": -0.7}, {"pair": "Fe–Fe", "distance_Å": 6.15, "neighbours": 1, "spins": "opposed", "J_meV": -1.1}, {"pair": "Fe–Fe", "distance_Å": 7.66, "neighbours": 2, "spins": "parallel", "J_meV": 0.34}]}, "structure": {"cell": {"a": 7.34, "b": 12.281, "c": 7.243, "beta": 94}, "sites": [["Cs", "4g", 0, 0.2433, 0], ["Cs", "4h", 0, 0.2133, 0.5], ["Cs", "4i", 0.3463, 0, 0.6905], ["Fe", "4i", 0.1968, 0, 0.1849], ["O", "2a", 0, 0, 0], ["O", "8j", 0.2009, 0.3695, 0.7262]], "relaxed_in": "r²SCAN+U+rVV10 (U = 2.5 eV on Fe)", "starting_structure": "a calculated one from the Materials Project"}, "ground_state": {"method": "r²SCAN+U+rVV10", "program": "dft", "energy_above_hull_meV_per_atom": 0, "magnetic_order": "antiferromagnetic"}, "notes_on_the_results": {"notes": ["In this calculation it is an insulator. The moment on O2 (0.16 μB) counts as induced, and not as a spin.", "All of one atom's couplings add up to: Fe +96.1 meV. In such a sum each counts as positive where it favours this order. The model fades them out between 7 and 14 Å, and each sum is of the faded ones, though the chief couplings are given whole. In the model, parallel spins lie 96 meV per spin above this order, with the structure held.", "In the model this order is stable against every small turn, so no spiral, canting or other order lies lower.", "In a classical Monte Carlo (UppASD) it is disordered even at a twenty-fifth of the 372 K of mean field, so no ordering temperature or magnons are given. Its couplings of over a twentieth of the strongest join the spins only into small groups.", "The remaining notes are on the crystal's structure and ground state.", "The lowest calculated mixture of competing phases rests on the fitted energy of Fe, with which that metal's compounds are usually off by 0.1 eV for each of its atoms, and seldom by over 0.3. Alloys and other metal-rich compounds of Fe are left out in r²SCAN+U+rVV10, and one of them might lower the mixture."]}, "run_times": {"this_property": ["r²SCAN single point (26 atoms, 36 k-points, spin-polarised, light settings): 30 s on 16 vCPUs (AMD EPYC).", "r²SCAN single point with exchange couplings (26 atoms, 32 k-points, spin-polarised): 6.2 min on 16 vCPUs (AMD EPYC).", "UppASD, classical Heisenberg Monte Carlo temperature scan with the model's ground state and spin waves (4 spins and 130 couplings per cell, supercells of some thousands of spins): 6 s on 16 vCPUs (Intel Xeon).", "Together these used 1.8 vCPU-hours."]}}